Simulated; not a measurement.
{"formula": "KAuF6", "space_group": "R-3m", "property": "Bader charges", "method": {"name": "r²SCAN, with Bader's analysis of the density", "program": "our DFT code", "known_error": "In our tests on over 100 crystals, our DFT code's and VASP's mean charges of an element differed by 0.01 e in the median, and by about 0.3 e at most, in perchlorates, where our DFT code's match a calculation with all the electrons."}, "notes": ["A Bader charge is not an oxidation state: in a salt it's usually smaller, and in an alloy it also counts how the atoms share the space.", "Our own script averages the atoms' charges, and gives any maximum of the density on a bond between two like atoms of a non-metal or metalloid to those atoms.", "The values leave out spin–orbit coupling.", "The remaining notes are on the crystal's structure and ground state.", "A real form can lie above another if it is made at high pressure or temperature. DFT can also misrank two forms, as r²SCAN puts rutile above anatase, and hcp Co above bcc.", "In our tests on compounds of Rh, Ir, Pd, Pt or Au with oxygen or a halogen, the gap in r²SCAN was typically 30 to 50% narrower than HSE06's, which may itself be too wide."], "caution": "The crystal's structure or ground state is in some doubt; see the notes after the results.", "values": {"mean_charges_e": {"K": 0.93, "Au": 2.21, "F": -0.52}, "mean_basin_volumes_Å3": {"K": 19.0, "Au": 11.4, "F": 15.1}}, "structure": {"cell": {"a": 7.596, "c": 7.254}, "sites": [["K", "3a", 0, 0, 0], ["Au", "3b", 0, 0, 0.5], ["F", "18h", 0.1157, 0.8843, 0.659]], "relaxed_in": "r²SCAN", "starting_structure": "a measured one from the Crystallography Open Database"}, "ground_state": {"method": "r²SCAN", "program": "our DFT code", "energy_above_hull_meV_per_atom": 6, "magnetic_order": "none"}, "notes_on_the_results": {"notes": ["The remaining notes are on the crystal's structure and ground state.", "The crystal lies 6 meV per atom above another structure of this formula, one from our own calculations in space group R-3."]}, "run_times": {"this_property": ["Our DFT code, r²SCAN single point with Bader charges (8 atoms, 320 k-points): 7 s on 4 vCPUs (AMD EPYC)."]}}